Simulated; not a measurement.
{"formula": "Li4SeO5", "space_group": "C2/c", "property": "refractive index and optical absorption", "method": {"name": "r²SCAN by independent particles, moved to HSE06's gap, without excitons, local fields, phonons or spin–orbit coupling", "program": "dft", "known_error": "In our tests on 54 crystals with direct gaps over 1.2 eV, it missed the refractive index measured below the gap by 3% on average, while Abbe numbers were about a quarter too high, and absorption near the edge was often only half the measured."}, "notes": ["Coordinates of k are in the reciprocal axes of the conventional cell.", "The remaining notes are on the crystal's structure and ground state.", "The gap in r²SCAN is typically 20 to 30% too narrow, by our tests."], "caution": "The crystal's structure or ground state is in some doubt; see the notes after the results.", "structure": {"cell": {"a": 8.692, "b": 5.725, "c": 7.797, "beta": 98.22}, "sites": [["Li", "8f", 0.1063, 0.1717, 0.4432], ["Li", "8f", 0.1984, 0.3354, 0.1464], ["Se", "4e", 0, 0.6714, 0.25], ["O", "4e", 0, 0.3711, 0.25], ["O", "8f", 0.0889, 0.1785, 0.9265], ["O", "8f", 0.178, 0.3288, 0.6596]], "relaxed_in": "r²SCAN", "starting_structure": "a calculated one from the Materials Project"}, "values": {"refractive_index_at_long_wavelengths": 1.7, "electronic_permittivity": 2.88, "refractive_index_at_589_nm": 1.72, "refractive_index_at_589_nm_by_polarisation": {"at 34° from c": 1.7, "along b": 1.71, "at 26° from a": 1.74}, "birefringence_at_long_wavelengths": 0.033, "birefringence_at_589_nm": 0.036, "abbe_number": 51, "onset_of_direct_absorption_at_1_per_μm_eV": 5.5, "onset_above_band_gap_eV": 0.69, "onset_of_direct_absorption_at_10_per_μm_eV": 5.91, "direct_absorption_at_589_nm_per_μm": 0, "efficiency_of_an_ideal_solar_cell_0.5_μm_thick_by_direct_absorption_percent": 0.0}, "ground_state": {"method": "r²SCAN", "program": "dft", "energy_above_hull_meV_per_atom": 0, "magnetic_order": "none"}, "notes_on_the_results": {"notes": ["Every transition is moved up by 1.34 eV, which makes the least direct gap 4.93 eV, as in HSE06. The band gap in HSE06 is 4.81 eV, and without phonons nothing is absorbed between the two.", "The transition across r²SCAN's least direct gap, at a point near k = (0.11, 0, −0.03), is forbidden or nearly so: its Kane energy 2|p|²/m is under 0.01 eV. The first transition at that point whose mean Kane energy is 1 eV or more lies 0.90 eV higher.", "Direct absorption that is under 1 per μm, but can still matter in a thick piece, begins at the least direct gap of 4.93 eV.", "Some polarisation reaches 1 per μm at 5.44 eV, and at 5.74 eV all of them do, a spread of 0.30 eV. The first polarisation lies at 13° from a and the last along b, 90° apart.", "Up to 12 eV, the mean ε₂, smoothed, has peaks of 1.2 at 6.3 eV, 1.8 at 8.8 eV and 5.9 at 11.7 eV.", "The onsets share the error of HSE06's gap. In our tests on crystals other than halides to which it gave 4 to 6 eV, HSE06 missed 14 measured band gaps by 0.4 eV on average, nearly always too narrow, and 28 edges of absorption by as much, either way.", "The remaining notes are on the crystal's structure and ground state.", "Learned potentials relaxed some other structures of this formula and put them higher, and DFT didn't calculate them, so one may still be lower."]}, "run_times": {"this_property": ["HSE06 single point with band energies (20 atoms, 30 k-points, bands at 6 k-points): 25 s on 16 vCPUs (AMD EPYC).", "r²SCAN single point with independent-particle optics, 2 runs (20 atoms, 96 k-points): 12 s (1 k-point for the optics, 31 empty bands) and 3.5 min (48 empty bands) on 4 vCPUs (AMD EPYC).", "Together these used 21 vCPU-minutes."]}}